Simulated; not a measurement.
{"material": "A free film of polar orthorhombic (Pca2₁) ZrO2 with (111) faces, 5 layers of cations thick, at -1.5% biaxial strain, bare", "series": ["A free film of polar orthorhombic (Pca2₁) ZrO2 with (111) faces, 5 layers of cations thick, bare. What changes is the strain.", "A free film of a compound in the phase polar orthorhombic (Pca2₁) with (111) faces, 5 layers of cations thick, at -1.5% biaxial strain, bare. What changes is the compound.", "A free film of ZrO2 with faces that come from the fluorite cube's {111}, 5 layers of cations thick, at -1.5% biaxial strain, bare. What changes is the phase and its face.", "A free film of polar orthorhombic (Pca2₁) ZrO2 with (111) faces, 5 layers of cations thick, at -1.5% biaxial strain. What changes is what cancels the polarisation's bound charge."], "method": "Plane-wave PAW DFT in VASP 6.6.1, with static nuclei and a 600 eV cutoff, on a neutral periodic film of Zr20O40 with 14 Å of vacuum and a dipole correction. It was cut from the crystal's r²SCAN+rVV10 structure (indexed on a cell of 5.273, 5.062 and 5.085 Å at 90.0°, 90.0° and 90.0°), with a face of 7.067 × 7.200 Å at 60.8°. Energies are on a 1×2 k-mesh that is shifted off Γ. Levels are on a 2×2 one with Γ, which can miss a band's edge, and so are HSE06's energies, as differences from r²SCAN+rVV10's. One-shot HSE06 is HSE06's energy and levels on r²SCAN+rVV10's orbitals, without self-consistency. There is no vibrational energy, substrate or electrode. The learned potential PET-MAD, with an electrostatic term of ours, relaxed 542 arrangements of a face on 1 cut between the layers of cations, with the inside held, and then 23 whole films. It also relaxed 5 starts made from the forms that like films take at another thickness or strain, in a smaller cell or in a like compound. With steps from PET-MAD, r²SCAN+rVV10 relaxed 4 structures, and this is the lowest that keeps the phase. The others ended +0.00, +0.02 and -0.59 eV from it. No larger cell was searched, and no other phase unless this film or a like one fell into it. Every atom was free, with no symmetry. The other functionals' values are single points on that structure and on its crystal's. By our own marks, a film keeps its phase if at most a twentieth of its middle layers' bonds break, as few are new, and as vectors they lie within 0.35 Å of the crystal's on average. A bond that moves by over 1.2 Å counts as broken.", "known_errors": ["r²SCAN+rVV10's bare surface energies, as means over Wulff shapes, against 17 measured on oxides, nearly all by calorimetry on powders: 28% off on average (our mark is 25%), and 7 are too large in size; the changes between them are 79% off (mark 50%), and 37 of 49 go the right way. This missed our marks. The measurements disagree too: monoclinic ZrO2 has 3.45 J/m² by its heat of solution (Radha et al., 2009), and 1.93 by that of adsorbing water (Drazin and Castro, 2015).", "r²SCAN+rVV10's shifts of the outer atoms, against 18 from diffraction on TiO2, Al2O3, MgO and ZnO: 64% off on average (our mark is 40%), and 12 are too large in size; 16 of 18 have the right sign. This missed our marks.", "The crystals' ionisation energies in HSE06, one-shot or self-consistent, against 9 from photoemission on oxides and GaN: 7% off on average (our mark is 10%), and 3 are too large in size; the changes between them are 71% off (mark 50%), and 24 of 27 go the right way. This missed our marks.", "A search with twice the effort, from another seed, found a lower form, by over 0.02 J/m², in 0 of 40 bare films that keep their phase. The largest gain was 0.00 J/m², or 0% of their mean surface energy.", "The records give the forms so found, but a film with no such start may have missed as much.", "In PBEsol, Quantum ESPRESSO's energies for each area differ from VASP's by 1.1% on average, in 82 of our bare films.", "On average over the 319 of our bare ZrO2 films that had both, one-shot HSE06 differs from self-consistent HSE06 by 0.2% in the energy for each area, +0.05 eV (+0.6%) in the ionisation energy and +0.12 eV (+2.4%) in the gap."], "doubts": ["Some of these results are doubtful; see the notes after them."], "thickness_at_the_crystal's_density_nm": 1.5, "r²SCAN+rVV10_phase": "Of the 53 bonds that its middle has as cut, it has broken 0, and it has made 0 new. As vectors they lie 0.14 Å from the crystal's. The coordination there is 6.6. So it keeps its phase. It is only metastable, as another film that was found lies 0.59 eV a cell (30 meV per cation) lower in r²SCAN+rVV10, at the same lattice. Of the 53 bonds that that one's middle has as cut, it has broken 0, and it has made 7 new. As vectors they lie 0.49 Å from the crystal's. The coordination there is 7.0. So it has left its phase, as it was cut. Of the compound's crystals that we calculated, each turned and strained to fit, the nearest to its middle is tetragonal (P4₂/nmc), with the atoms a root-mean-square 0.03 Å off, and the next is cubic P-43m (the rhombohedral R3m phase before any strain), at 0.15 Å.", "energies": {"about": "The film's energy over that of its crystal under the same strain, for the area of its two faces, so it's their mean.", "excess_energy_J_per_m2": {"r²SCAN+rVV10": 1.542, "r²SCAN": 1.294, "PBEsol": 1.252, "LDA": 1.503, "one-shot HSE06": 1.188, "spread_as_percent_of_the_main_value": 23}, "the_compound's_usual_phase": "monoclinic (P2₁/c)", "the_film's_energy_over_that_phase's_crystal_meV_per_cation": {"r²SCAN+rVV10": 480.8, "r²SCAN": 432.7, "PBEsol": 410.8, "LDA": 451.0, "one-shot HSE06": 407.6}, "its_own_crystal's_part_of_that_meV_per_cation": {"r²SCAN+rVV10": 53.5, "r²SCAN": 74.2, "PBEsol": 63.7, "LDA": 34.3, "one-shot HSE06": 78.4}}, "r²SCAN+rVV10_stress": {"about": "The film's stress beyond its crystal's, as the mean of its two faces. It's positive where a face would shrink, and x is along the cell's first axis.", "excess_stress_N_per_m": {"xx": 3.1, "yy": 4.27, "xy": 0.18}, "the_crystal's_own_GPa": {"xx": -5.73, "yy": -6.49, "xy": -0.5}}, "r²SCAN+rVV10_polarisation": {"the_crystal's_bound_charge_by_formal_charges": "0.97 e on each face of the cell (35 μC/cm²), positive on the bottom", "cations'_mean_shift_against_the_anions_along_x_y_and_the_normal_A": {"in_the_crystal": [0.206, -0.121, -0.183], "in_the_film's_middle": [0.189, -0.094, -0.06]}, "about_that_shift": "The film's is the crystal's, plus the mean change in each middle cation's offset from the centre of the 8 anions that are its nearest in the unstrained crystal. ", "that_shift_in_the_middle_along_the_crystal's_as_percent_of_it": 68}, "levels_eV": {"the_top's_vacuum_over_the_bottom's": {"r²SCAN+rVV10": 1.97, "r²SCAN": 1.96, "PBEsol": 1.79, "LDA": 1.81}, "about_the_edges": "Against the vacuum beside each face. The film's own edges are its last filled and first empty levels, wherever in the film they lie. The crystal's edges are those of the bulk, placed by the mean potential at the middle layers' cations, so they leave out surface states and confinement.", "the_film's_own_edges": {"r²SCAN+rVV10": {"top": {"ionisation_energy": 7.33, "electron_affinity": 4.53}, "bottom": {"ionisation_energy": 5.37, "electron_affinity": 2.56}, "gap": 2.81}, "one-shot HSE06": {"top": {"ionisation_energy": 8.07, "electron_affinity": 4.07}, "bottom": {"ionisation_energy": 6.11, "electron_affinity": 2.11}, "gap": 4.0}}, "the_crystal's_edges": {"r²SCAN+rVV10": {"top": {"ionisation_energy": 8.31, "electron_affinity": 3.89}, "bottom": {"ionisation_energy": 6.35, "electron_affinity": 1.92}, "gap": 4.42}, "one-shot HSE06": {"top": {"ionisation_energy": 9.06, "electron_affinity": 3.42}, "bottom": {"ionisation_energy": 7.09, "electron_affinity": 1.45}, "gap": 5.64}}}, "r²SCAN+rVV10_structure": {"about": "Coordinations are Hoppe's effective ones, with their weighted bond lengths. An anion's charge is Bader's, with its hydrogens'. A face's anions are those down to 1.2 Å under its outer layer of cations.", "space_group_within_0.05_A": "P1", "its_cut_leaves_two_like_faces": false, "the_crystal": {"coordination": 6.8, "bond_A": 2.137, "bader_charge_e": 2.68, "anions": ["4 O on 3 cations at 2.11 Å, -1.33 e", "4 O on 4 cations at 2.18 Å, -1.35 e"]}, "layers_of_cations_from_the_top": {"coordination": [5.6, 6.6, 6.6, 6.6, 5.7], "bond_A": [2.113, 2.129, 2.128, 2.128, 2.118], "bader_charge_e": [2.65, 2.68, 2.68, 2.68, 2.65]}, "spacings_between_them_A": [3.017, 3.032, 3.03, 3.019], "their_changes_from_the_crystal's_percent": [0.4, 0.9, 0.9, 0.5], "each_face's_anions_and_any_foreign_ones_inside": {"top": ["2 O on 2 cations at 2.00 Å, -1.26 e", "4 O on 3 cations at 2.14 Å, -1.34 e", "2 O on 4 cations at 2.20 Å, -1.34 e"], "bottom": ["1 O on 2 cations at 2.02 Å, -1.29 e", "5 O on 3 cations at 2.17 Å, -1.35 e", "2 O on 4 cations at 2.18 Å, -1.35 e"]}, "cell_A": [[7.067, 0.0, 0.0], [3.518, 6.282, 0.0], [0.0, 0.0, 28.2]], "fractional_positions": {"O": "0.9148 0.9654 0.7523; 0.4035 0.6280 0.7442; 0.4455 0.0221 0.7392; 0.9589 0.5495 0.7385; 0.7947 0.3358 0.7106; 0.3193 0.3637 0.6891; 0.7700 0.8727 0.6772; 0.1881 0.9465 0.6772; 0.5895 0.6403 0.6463; 0.0581 0.3199 0.6361; 0.6389 0.2293 0.6317; 0.1205 0.6836 0.6305; 0.4573 0.0232 0.6036; 0.9825 0.0427 0.5817; 0.4391 0.5563 0.5719; 0.8401 0.6323 0.5687; 0.2465 0.3262 0.5392; 0.7161 0.0094 0.5278; 0.2982 0.9144 0.5236; 0.7839 0.3638 0.5232; 0.1178 0.7068 0.4968; 0.6433 0.7241 0.4747; 0.0964 0.2396 0.4639; 0.4980 0.3210 0.4610; 0.9068 0.0095 0.4312; 0.3732 0.6961 0.4211; 0.9602 0.5970 0.4168; 0.4437 0.0496 0.4159; 0.7772 0.3917 0.3898; 0.3026 0.4085 0.3668; 0.7556 0.9198 0.3565; 0.1619 0.0013 0.3530; 0.5621 0.7021 0.3248; 0.0384 0.3714 0.3131; 0.6226 0.2728 0.3122; 0.1016 0.7308 0.3098; 0.4244 0.0872 0.2692; 0.9521 0.0817 0.2565; 0.4175 0.5947 0.2519; 0.8114 0.6808 0.2477", "Zr": "0.6315 0.6819 0.7170; 0.6480 0.1511 0.7139; 0.1161 0.7165 0.7136; 0.1291 0.2308 0.7102; 0.3132 0.3654 0.6115; 0.2998 0.8547 0.6097; 0.7964 0.8996 0.6049; 0.7841 0.3903 0.6007; 0.9747 0.0447 0.5032; 0.9633 0.5357 0.5012; 0.4556 0.5853 0.4986; 0.4435 0.0773 0.4938; 0.6331 0.7292 0.3964; 0.6249 0.2177 0.3936; 0.1134 0.2679 0.3906; 0.1041 0.7600 0.3865; 0.3049 0.4105 0.2918; 0.2677 0.9039 0.2846; 0.7757 0.9395 0.2834; 0.7561 0.4588 0.2790"}}, "notes_on_the_results": {"doubts": ["By formal charges, the crystal's polarisation and any moved ions leave over 11 μC/cm² on each face. So its energy and stress include those of the field and the changed polarisation throughout it, and aren't its faces' own.", "Any faces with which it leaves its phase are passed over, so its faces needn't be those that it has at other thicknesses.", "No barrier towards the lower film was calculated, so this one may only rest on a shoulder on the way there."]}, "run_times": ["a crystal's r²SCAN+rVV10 relaxation in VASP, with steps from PET-MAD, 10 runs (12 to 24 atoms): 274 to 1,537 s each on 16 vCPUs (AMD EPYC, Intel Xeon).", "a crystal's r²SCAN+rVV10 relaxation in VASP, with steps from PET-MAD, 3 runs (12 atoms): 330 to 678 s each on 8 vCPUs (AMD EPYC, Intel Xeon).", "a search of the faces with the learned potential PET-MAD, 2 runs (60 atoms): 191 to 562 s each on 16 vCPUs (AMD EPYC, Intel Xeon).", "a film's r²SCAN+rVV10 relaxation in VASP, with steps from PET-MAD, 4 runs (60 atoms): 644 to 1,271 s each on 16 vCPUs (AMD EPYC, Intel Xeon).", "relaxations with the learned potential PET-MAD (60 atoms): 73 s on 8 vCPUs (AMD EPYC).", "a film's single points in VASP, in r²SCAN+rVV10, r²SCAN, PBEsol and the LDA, with Bader's charges by critic2 (60 atoms): 1,293 s on 16 vCPUs (AMD EPYC).", "a film's one-shot HSE06 single point in VASP, after one in r²SCAN+rVV10 (60 atoms): 1,412 s on 16 vCPUs (AMD EPYC).", "a crystal's single points in VASP, in r²SCAN+rVV10, r²SCAN, PBEsol and the LDA, with Bader's charges by critic2, 2 runs (12 atoms): 209 to 278 s each on 8 vCPUs (AMD EPYC, Intel Xeon).", "a crystal's one-shot HSE06 single point in VASP, after one in r²SCAN+rVV10, 4 runs (12 atoms): 171 to 309 s each on 8 vCPUs (AMD EPYC).", "a crystal's single points in VASP, in r²SCAN+rVV10, r²SCAN, PBEsol and the LDA, with Bader's charges by critic2, 2 runs (12 atoms): 179 to 240 s each on 16 vCPUs (AMD EPYC)."]}